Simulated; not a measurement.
{"formula": "Ca3Cr2O7", "space_group": "Cmc2_1", "property": "relaxed structure and formation energy", "method": {"name": "r²SCAN+U (U = 1 eV on Cr)", "program": "dft", "known_error": "On oxides and halides with a U in our tests, it missed measured formation enthalpies by 0.03 eV per atom and volumes by 1% on average. Its competing phases and elements may have used any of our builds. Put on one zero, their energies agreed within 0.13 meV per atom in nine of ten, but about one magnetic run in fifty ended in another state."}, "notes": ["A learned potential took the relaxation's first steps, and DFT finished it. No distortion of lower symmetry was looked for, except any that an order of spins or orbitals brings, so the crystal may be unstable against one.", "The hull is built from a list of measured and predicted phases of these elements, in the same method. Most of those were relaxed by a learned potential and then loosely by DFT, which in a few left the potential's cell as it was.", "The energies of the metals with a U, and of O₂, F₂ and Cl₂, each have a shift that is fitted to measured formation enthalpies.", "A label such as Ca1 counts that element's sites, in the structure's order.", "The formation energy is relative to fcc Ca, Cr's fitted energy and O₂'s fitted energy.", "r²SCAN+U can choose the wrong magnetic order, or give one to a crystal that really has none."], "caution": "Some of these results are doubtful; see the notes after them.", "structure": {"cell": {"a": 19.051, "b": 5.35, "c": 5.308}, "sites": [["Ca", "4a", 0, 0.2449, 0], ["Ca", "8b", 0.1848, 0.2392, 0.0516], ["Cr", "8b", 0.0986, 0.2518, 0.5296], ["O", "4a", 0, 0.309, 0.5359], ["O", "8b", 0.0858, 0.036, 0.2531], ["O", "8b", 0.1084, 0.4639, 0.805], ["O", "8b", 0.1964, 0.201, 0.5179]], "relaxed_in": "r²SCAN+U (U = 1 eV on Cr)", "before_relaxation": {"source": "a calculated one from the Materials Project", "space_group": "Cmc2_1", "cell": {"a": 19.305, "b": 5.403, "c": 5.419}, "sites": [["Ca", "4a", 0, 0.2436, 0], ["Ca", "8b", 0.1859, 0.2415, 0.0755], ["Cr", "8b", 0.0987, 0.2512, 0.5407], ["O", "4a", 0, 0.3167, 0.5542], ["O", "8b", 0.0841, 0.046, 0.2556], ["O", "8b", 0.1106, 0.4549, 0.8248], ["O", "8b", 0.1964, 0.1945, 0.5238]]}}, "values": {"formation_energy_eV_per_atom": -2.752, "energy_above_hull_meV_per_atom": 35, "band_gap_eV": 0.75, "gap_is_direct": false, "least_direct_gap_eV": 0.83, "density_g_per_cm3": 4.13, "volume_Å3_per_atom": 11.27, "magnetic_order": "antiferromagnetic", "kind_of_order_is_decided_in_this_method": true, "net_moment_μB_per_formula_unit": 0.0, "dimensions_of_bonding": 3, "is_polar": true, "nearest_neighbours_Å": {"Cr–O": 1.86, "Ca–O": 2.29}, "neighbours": {"Ca1": "12 O at 2.39 to 3.05 Å [distorted CaO₁₂ cuboctahedron]", "Ca2": "9 O (6 at 2.29 to 2.54 and 3 at 2.85 to 3.01 Å) and 3 Cr (1 at 3.02, 1 at 3.10 and 1 at 3.18 Å)", "Cr": "6 O at 1.86 to 1.96 Å [CrO₆ octahedron]", "O1": "2 Cr at 1.90 Å (161° apart) and 4 Ca (2 at 2.39 to 2.49 and 2 at 2.86 to 2.97 Å)", "O2 and O3": "2 Cr at 1.86 to 1.96 Å (160 to 162° apart) and 3 Ca at 2.30 to 2.59 Å", "O4": "1 Cr at 1.88 Å and 5 Ca (3 at 2.29 to 2.49 and 2 at 2.85 to 3.01 Å)"}, "shortest_distances_of_other_pairs_Å": {"Ca–Ca": 3.53, "Cr–Cr": 3.75}, "lowest_mixture_of_other_formulas": [{"formula": "CaCr2O4", "space_group": "Pnma", "share_of_atoms": 0.389, "formation_energy_eV_per_atom": -2.708, "structure_is_from": "the Materials Project"}, {"formula": "CaCrO4", "space_group": "I4_1/amd", "share_of_atoms": 0.333, "formation_energy_eV_per_atom": -2.456, "structure_is_from": "the Materials Project"}, {"formula": "CaO", "space_group": "Fm-3m", "share_of_atoms": 0.278, "formation_energy_eV_per_atom": -3.293, "structure_is_from": "the Materials Project"}], "energy_above_that_mixture_meV_per_atom": 35}, "notes_on_the_results": {"notes": ["Through its 12 O, Ca1 shares faces with 6 Ca and 8 Cr, and corners with 12 Ca. Through its 9 O, Ca2 shares faces with 5 Ca and 4 Cr, edges with 4 Ca, and corners with 8 Ca and 1 Cr. Through its 6 O, Cr shares faces with 8 Ca, and corners with 1 Ca and 5 Cr (Cr–O–Cr 160 to 162°).", "Another structure of this formula, one built by analogy with a form of Ca₃Mn₂O₇, in space group Cmcm, lies 3 meV per atom above the crystal, which counts as a tie, and has nearly the same volume.", "The relaxed crystal is itself among the listed phases, one from Alexandria.", "Occupations of the d shells' natural orbitals, out of 1 for each spin, with U = 1 eV on Cr: Cr, majority 0.98, 0.97, 0.42, 0.36, 0.34 and minority 0.34, 0.31, 0.23, 0.18, 0.17.", "The electrons with a U may settle in several states, and this is the lowest that a search found in this cell.", "The band gap is indirect, from a point near k = (0.5, 0.5, 0.45) to the zone-boundary point k = (0.5, 0.5, 0). The least direct gap lies at the zone-boundary point k = (0.5, 0.5, 0.5). Here k is in the reciprocal axes of the conventional cell.", "In our tests on oxides of tetravalent or pentavalent Cr, so narrow a gap in r²SCAN with a U was typically a quarter of HSE06's. So it may be several times too narrow, though the only one that we could set against measurement was too wide."]}, "run_times": {"relaxation_and_ground_state": ["The learned potential PET-OMat, first guess at the structure, which DFT may not use (24 atoms): 11 s on 4 vCPUs (Intel Xeon).", "r²SCAN+U single point, 9 runs (24 atoms): from 17 s (48 k-points, light settings) to 46 s (60 k-points, spin-polarised, light settings) on 4 vCPUs (AMD EPYC), summing to 5.0 min.", "r²SCAN+U single point, 21 runs (spin-polarised): from 13 s (24 atoms, 48 k-points, light settings) to 42 s (48 atoms, 30 k-points, light settings) on 16 vCPUs (AMD EPYC), summing to 9.0 min.", "r²SCAN+U search for the lowest filling of the orbitals, 2 runs (24 atoms, 15 k-points, spin-polarised, light settings): 25 s to 5.9 min each on 4 vCPUs (AMD EPYC).", "r²SCAN+U relaxation, 2 runs (24 atoms, spin-polarised, 8 steps): 41 s (72 k-points) and 52 s (64 k-points) on 16 vCPUs (AMD EPYC).", "r²SCAN+U single point with band energies, 3 runs (24 atoms, 144 k-points, spin-polarised): from 38 s (bands at 31 k-points) to 87 s (bands at 150 k-points) on 16 vCPUs (AMD EPYC), summing to 2.8 min.", "Together these used 4.3 vCPU-hours."]}}